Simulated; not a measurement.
{"material": "A free film of monoclinic (P2₁/c) Hf0.5Zr0.5O2 with (110) faces, 8 layers of cations thick, at its crystal's own lattice, with 3 × (O added as a peroxide) on each face of the cell", "series": ["A free film of monoclinic (P2₁/c) Hf0.5Zr0.5O2 with (110) faces, 8 layers of cations thick, at its crystal's own lattice, with both faces ended alike. What changes is the ending.", "A free film of a compound in the phase monoclinic (P2₁/c) with (110) faces, 8 layers of cations thick, at its crystal's own lattice, with 3 × (O added as a peroxide) on each face of the cell. What changes is the compound.", "A free film of Hf0.5Zr0.5O2 with faces that come from the fluorite cube's {110}, 8 layers of cations thick, at its crystal's own lattice, with 3 × (O added as a peroxide) on each face of the cell. What changes is the phase and its face.", "A free film of monoclinic (P2₁/c) Hf0.5Zr0.5O2 with (110) faces, 8 layers of cations thick, at its crystal's own lattice, with n × (O added as a peroxide) on each face of the cell. What changes is the number n."], "method": "Plane-wave PAW DFT in VASP 6.6.1, with static nuclei and a 600 eV cutoff, on a neutral periodic film of Zr8Hf8O38 with 14 Å of vacuum and a dipole correction. It was cut from the crystal's r²SCAN+rVV10 structure (indexed on a cell of 5.109, 5.208 and 5.269 Å at 90.0°, 99.2° and 90.0°), with a face of 5.269 × 7.295 Å at 96.4°. Hf and Zr fill alternate planes, which cross the film. Energies are on a 2×1 k-mesh that is shifted off Γ. Levels are on a 2×2 one with Γ, which can miss a band's edge, and so are HSE06's energies, as differences from r²SCAN+rVV10's. One-shot HSE06 is HSE06's energy and levels on r²SCAN+rVV10's orbitals, without self-consistency. There is no vibrational energy, substrate or electrode. The learned potential PET-MAD, with an electrostatic term of ours, relaxed 1045 arrangements of a face on 1 cut of the crystal, with the inside held, and then 48 whole films. It also relaxed 2 starts made from the forms that like films take at another thickness or strain, in a smaller cell or in a like compound, or from its own with Hf and Zr exchanged. With steps from PET-MAD, r²SCAN+rVV10 relaxed 6 structures, and this is the lowest that keeps the phase. The others ended +0.03, +0.03, +0.03, +0.16 and +0.16 eV from it. No larger cell was searched, and no other phase unless this film or a like one fell into it. Every atom was free, with no symmetry. The other functionals' values are single points on that structure and on its crystal's. By our own marks, a film keeps its phase if at most a twentieth of its middle layers' bonds break, as few are new, and as vectors they lie within 0.42 Å of the crystal's on average. A bond that moves by over 1.2 Å counts as broken.", "known_errors": ["We have no measured energy for this sort of ending.", "The crystals' ionisation energies in HSE06, one-shot or self-consistent, against 9 from photoemission on oxides and GaN: 7% off on average (our mark is 10%), and 3 are too large in size; the changes between them are 71% off (mark 50%), and 24 of 27 go the right way. This missed our marks.", "A search with twice the effort, from another seed, found a lower form, by over 0.02 J/m², in 3 of 34 films with an ending or moved ions that keep their phase. The largest gain was 0.09 J/m², or 8% of their mean surface energy.", "The records give the forms so found, but a film with no such start may have missed as much.", "In PBEsol, Quantum ESPRESSO's energies for each area differ from VASP's by 1.1% on average, in 82 of our bare films.", "On average over the 306 of our bare Hf0.5Zr0.5O2 films that had both, one-shot HSE06 differs from self-consistent HSE06 by 0.2% in the energy for each area, +0.05 eV (+0.6%) in the ionisation energy and +0.13 eV (+2.4%) in the gap."], "thickness_at_the_crystal's_density_nm": 1.45, "r²SCAN+rVV10_phase": "Of the 78 bonds that its middle has as cut, it has broken 0, and it has made 0 new. As vectors they lie 0.09 Å from the crystal's. The coordination there is 6.7. So it keeps its phase.", "energies": {"about": "The film's energy over that of its crystal and the gases, for the area of its two faces, so it's their mean. The cell takes up 3 O2, as free molecules at 0 K.", "surface_energy_J_per_m2": {"r²SCAN+rVV10": 2.35, "r²SCAN": 2.265, "PBEsol": 1.952, "LDA": 1.766, "one-shot HSE06": 2.323, "spread_as_percent_of_the_main_value": 25}, "the_compound's_usual_phase": "monoclinic (P2₁/c)", "the_film's_energy_over_that_phase's_crystal_and_the_gases_meV_per_cation": {"r²SCAN+rVV10": 700.8, "r²SCAN": 675.4, "PBEsol": 581.8, "LDA": 526.5, "one-shot HSE06": 692.5}, "its_own_crystal's_part_of_that_meV_per_cation": {"r²SCAN+rVV10": 0.4, "r²SCAN": 0.3, "PBEsol": 0.1, "LDA": 0.3, "one-shot HSE06": 0.1}, "coverage": "7.85 × (O added as a peroxide) per nm²", "energy_of_the_change_from_the_bare_film_eV": {"for": "each (O added as a peroxide)", "r²SCAN+rVV10": 0.434, "r²SCAN": 0.548, "PBEsol": 0.398, "LDA": 0.101, "one-shot HSE06": 0.699, "methods_agree_on_the_sign": "yes"}}, "r²SCAN+rVV10_stress": {"about": "The film's stress beyond its crystal's, as the mean of its two faces. It's positive where a face would shrink, and x is along the cell's first axis.", "surface_stress_N_per_m": {"xx": -2.69, "yy": -0.81, "xy": -0.59}}, "levels_eV": {"the_top's_vacuum_over_the_bottom's": {"r²SCAN+rVV10": -0.5, "r²SCAN": -0.5, "PBEsol": -0.46, "LDA": -0.45}, "about_the_edges": "Against the vacuum beside each face. The film's own edges are its last filled and first empty levels, wherever in the film they lie. The crystal's edges are those of the bulk, placed by the mean potential at the middle layers' cations, so they leave out surface states and confinement.", "the_film's_own_edges": {"r²SCAN+rVV10": {"top": {"ionisation_energy": 6.61, "electron_affinity": 3.6}, "bottom": {"ionisation_energy": 7.12, "electron_affinity": 4.1}, "gap": 3.02}, "one-shot HSE06": {"top": {"ionisation_energy": 7.49, "electron_affinity": 3.03}, "bottom": {"ionisation_energy": 7.99, "electron_affinity": 3.54}, "gap": 4.45}}, "the_crystal's_edges": {"r²SCAN+rVV10": {"top": {"ionisation_energy": 7.92, "electron_affinity": 3.6}, "bottom": {"ionisation_energy": 8.43, "electron_affinity": 4.1}, "gap": 4.32}, "one-shot HSE06": {"top": {"ionisation_energy": 8.66, "electron_affinity": 3.15}, "bottom": {"ionisation_energy": 9.16, "electron_affinity": 3.65}, "gap": 5.5}}, "change_in_the_crystal's_ionisation_energy_from_the_bare_film_as_the_faces'_mean": {"r²SCAN+rVV10": 2.04, "one-shot HSE06": 2.05, "methods_agree_on_the_sign": "yes"}, "a_triplet's_energy_over_this_state_in_r²SCAN+rVV10": "about 3.2. "}, "r²SCAN+rVV10_structure": {"about": "Coordinations are Hoppe's effective ones, with their weighted bond lengths. An anion's charge is Bader's, with its hydrogens'. A face's anions are those down to 1.2 Å under its outer layer of cations.", "space_group_within_0.05_A": "P1", "its_cut_leaves_two_like_faces": true, "the_crystal": {"coordination": 6.7, "bond_A": 2.134, "bader_charge_e": 2.66, "anions": ["4 O on 3 cations at 2.09 Å, -1.31 e", "4 O on 4 cations at 2.20 Å, -1.36 e"]}, "layers_of_cations_from_the_top": {"coordination": [6.4, 7.5, 6.7, 6.7, 6.7, 6.6, 7.1, 6.6], "bond_A": [2.1, 2.161, 2.133, 2.134, 2.132, 2.132, 2.148, 2.114], "bader_charge_e": [2.61, 2.65, 2.66, 2.66, 2.66, 2.66, 2.64, 2.62]}, "spacings_between_them_A": [1.38, 2.166, 1.506, 2.11, 1.529, 2.121, 1.469], "their_changes_from_the_crystal's_percent": [-8.7, 2.6, -0.4, 0.0, 1.1, 0.5, -2.9], "each_face's_anions_and_any_foreign_ones_inside": {"top": ["2 O on 3 cations at 2.07 Å, -1.27 e", "1 O of a peroxide on 1 cation at 2.04 Å, -0.57 e", "3 O of a peroxide on 2 cations at 2.18 Å, -0.65 e", "2 O of a peroxide on 3 cations at 2.26 Å, -0.76 e"], "bottom": ["2 O on 3 cations at 2.08 Å, -1.29 e", "1 O of a peroxide on 1 cation at 2.03 Å, -0.56 e", "4 O of a peroxide on 2 cations at 2.17 Å, -0.66 e", "1 O of a peroxide on 3 cations at 2.23 Å, -0.74 e"]}, "cell_A": [[5.269, 0.0, 0.0], [-0.817, 7.249, 0.0], [0.0, 0.0, 29.5]], "fractional_positions": {"O": "0.9836 0.0656 0.7623; 0.4499 0.4019 0.7365; 0.4787 0.6017 0.7298; 0.9204 0.9435 0.7234; 0.4575 0.9553 0.7234; 0.9592 0.5073 0.7214; 0.3294 0.0458 0.6868; 0.7834 0.2367 0.6738; 0.2745 0.3538 0.6546; 0.8966 0.7348 0.6529; 0.3996 0.7291 0.6484; 0.9753 0.0458 0.6029; 0.4736 0.0350 0.6011; 0.6351 0.4322 0.5994; 0.1431 0.5325 0.5744; 0.8244 0.7655 0.5550; 0.3384 0.8607 0.5322; 0.9879 0.2438 0.5290; 0.4880 0.2546 0.5267; 0.5540 0.5506 0.4798; 0.0547 0.5613 0.4779; 0.7077 0.9501 0.4760; 0.2244 0.0465 0.4513; 0.9053 0.2795 0.4320; 0.4087 0.3767 0.4079; 0.5688 0.7715 0.4070; 0.0646 0.7598 0.4048; 0.6409 0.0798 0.3590; 0.7614 0.4628 0.3518; 0.1395 0.0595 0.3509; 0.2527 0.5786 0.3325; 0.7004 0.7693 0.3197; 0.0713 0.2988 0.2867; 0.5453 0.8618 0.2867; 0.5593 0.2045 0.2768; 0.0812 0.8572 0.2711; 0.5821 0.4035 0.2698; 0.9370 0.7357 0.2377", "Hf": "0.0976 0.2611 0.7150; 0.6358 0.4868 0.6696; 0.1672 0.8034 0.5932; 0.7072 0.0198 0.5426; 0.2524 0.3195 0.4703; 0.7772 0.5267 0.4184; 0.3604 0.8363 0.3524; 0.8646 0.0566 0.2992", "Zr": "0.1671 0.7456 0.7065; 0.6811 0.9705 0.6583; 0.2613 0.2805 0.5879; 0.7900 0.4905 0.5364; 0.3326 0.7898 0.4657; 0.8728 0.0072 0.4140; 0.3998 0.3225 0.3361; 0.9407 0.5545 0.2897"}}, "run_times": ["a crystal's r²SCAN+rVV10 relaxation in VASP, with steps from PET-MAD, 2 runs (12 atoms): 255 to 263 s each on 16 vCPUs (AMD EPYC).", "a search of the faces with the learned potential PET-MAD, 5 runs (48 to 54 atoms): 259 to 739 s each on 16 vCPUs (AMD EPYC, Intel Xeon).", "a film's r²SCAN+rVV10 relaxation in VASP, with steps from PET-MAD, 7 runs (48 to 54 atoms): 281 to 1,110 s each on 16 vCPUs (AMD EPYC, Intel Xeon).", "relaxations with the learned potential PET-MAD, 4 runs (48 to 54 atoms): 27 to 44 s each on 8 vCPUs (AMD EPYC).", "a film's single points in VASP, in r²SCAN+rVV10, r²SCAN, PBEsol and the LDA, with Bader's charges by critic2, 2 runs (48 to 54 atoms): 765 to 940 s each on 16 vCPUs (AMD EPYC).", "a film's r²SCAN+rVV10 single point in VASP, as a triplet (54 atoms): 2,649 s on 16 vCPUs (AMD EPYC).", "a film's one-shot HSE06 single point in VASP, after one in r²SCAN+rVV10, 2 runs (48 to 54 atoms): 810 to 983 s each on 16 vCPUs (AMD EPYC, Intel Xeon).", "a crystal's single points in VASP, in r²SCAN+rVV10, r²SCAN, PBEsol and the LDA, with Bader's charges by critic2 (12 atoms): 167 s on 8 vCPUs (AMD EPYC).", "a crystal's one-shot HSE06 single point in VASP, after one in r²SCAN+rVV10, 3 runs (12 atoms): 180 to 282 s each on 8 vCPUs (AMD EPYC).", "a crystal's single points in VASP, in r²SCAN+rVV10, r²SCAN, PBEsol and the LDA, with Bader's charges by critic2, 2 runs (12 atoms): 261 to 322 s each on 16 vCPUs (AMD EPYC).", "a film's HSE06 single point in VASP, after one in r²SCAN+rVV10 (48 atoms): 5,384 s on 32 vCPUs (AMD EPYC).", "a crystal's HSE06 single point in VASP, after one in r²SCAN+rVV10 (12 atoms): 856 s on 32 vCPUs (AMD EPYC).", "a molecule's r²SCAN+rVV10 relaxation in VASP, with steps from PET-MAD, and its single points in the other functionals (2 atoms): 832 s on 16 vCPUs (AMD EPYC)."]}